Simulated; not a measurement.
{"formula": "Zn2SnSiP4", "space_group": "I-4", "property": "point defect", "of": {"defect": "Al on Si's site"}, "method": {"name": "r²SCAN supercell at one k-point, searched from several starting structures in PBEsol, corrected for its size, and set against HSE06's band edges", "program": "VASP 6.6.1, with our DFT code for the band edges and the permittivity, and pydefect 0.10.1 for the correction", "known_error": "Twenty-four acceptors' levels were 0.26 eV from measured ones on average, and mostly too deep; formation energies were 0.5 eV off for Schottky and Frenkel pairs, nearly all in halides, and a like calculation of neutral oxygen vacancies was 0.8 eV off."}, "notes": ["Charges from +1 to −1 were calculated, in a supercell of 48 atoms whose images lie 10.3 Å apart. There, at one mean-value k-point, away from Γ, VASP relaxed eight defect structures with PBEsol, and then, with r²SCAN, the best at each charge that the defect held. A relaxation stops, often at its first step in the second functional, once it is predicted to gain under 4 meV more in the first or 8 meV in the second, and that gain is counted. One that runs out of steps may have up to 50 meV left. The size correction (after Kumagai and Oba) uses a static permittivity of 12.1.", "Only the nearest neighbours are listed, so longer bonds may be left out.", "The remaining notes are on the crystal's structure and ground state.", "The gap in r²SCAN is typically 20 to 30% too narrow, by our tests."], "structure": {"cell": {"a": 5.512, "c": 10.9}, "sites": [["Zn", "2a", 0, 0, 0], ["Zn", "2c", 0, 0.5, 0.25], ["Sn", "2b", 0, 0, 0.5], ["Si", "2d", 0, 0.5, 0.75], ["P", "8g", 0.2284, 0.2482, 0.8667]], "relaxed_in": "r²SCAN", "starting_structure": "a calculated one from the Open Quantum Materials Database"}, "values": {"host_band_gap_eV": 1.95, "stable_charges": [0, -1], "transition_levels": [{"charges": "0/-1", "above_valence_band_eV": 0.04, "below_conduction_band_eV": 1.91, "kind": "shallow acceptor"}], "formation_energy_with_fermi_level_at_valence_band_top_eV": {"0": 0.91, "-1": 0.95}, "formation_energy_with_fermi_level_in_mid_gap_eV": -0.03, "growth_for_these_energies": {"favours_the_defect": "most", "chemical_potentials_from_elements_at_0_K_eV": {"Al": -1.09, "Si": -0.62}, "in_equilibrium_with": ["the phases into which the crystal would decompose, in its place", "solid ZnSiP₂ from the Materials Project", "solid AlP from the Materials Project", "solid ZnP₂ from the Materials Project", "solid Zn₃P₂ from the Materials Project"]}}, "ground_state": {"method": "r²SCAN", "program": "our DFT code", "energy_above_hull_meV_per_atom": 9, "magnetic_order": "none"}, "notes_on_the_results": {"notes": ["Aligned by the mean electrostatic potential, HSE06's valence-band top lies 0.30 eV below r²SCAN's, and its conduction-band bottom 0.17 eV above r²SCAN's, whose gap is 1.48 eV with the supercell's settings. These values leave out spin–orbit coupling, which narrows the ground state's gap by 0.02 eV. Unless it is said below, a deep level stays put while those edges move, so its depth changes by that edge's shift.", "The level (0/−1) is shallow: no deeper state of its hole was found by a search that began in PBEsol, and a hydrogen-like model with a calculated band mass of 0.44 free-electron masses binds it by roughly 0.041 eV.", "At a charge of −1, it has 4 P at 2.34 Å, where Si had 4 P at 2.26 Å.", "These energies put the crystal 9 meV per atom above its competing phases of other formulas, which is within the functional's error, so it is taken as level with them, which narrows the chemical potentials' range or fixes them.", "With the Fermi level less than 1.00 eV below the conduction-band bottom its energy is below zero, so it would form until it had pushed the Fermi level back."]}, "run_times": {"this_property": ["Our DFT code, r²SCAN single point (8 atoms, 4×4×4 k-mesh): 6 s on 4 vCPUs (Intel Xeon 6975P-C).", "Our DFT code, HSE06 single point with band energies (8 atoms, 5×5×5 k-mesh, bands at 6 k-points): 51 s on 16 vCPUs (AMD EPYC).", "Our DFT code, r²SCAN single point with band energies (8 atoms, 128 k-points, bands at 4 k-points): 5 s on 4 vCPUs (Intel Xeon 6975P-C).", "Our DFT code, r²SCAN DFPT Γ-point phonons, permittivity and Born charges with their ground state (8 atoms, 5×5×5 k-mesh, further k-points of its own for the field's response): 18 s on 16 vCPUs (AMD EPYC).", "pydefect, finite-size charge corrections, 7 runs: 2 to 3 s each on 4 vCPUs (AMD EPYC), summing to 16 s.", "Its runs, timed or not, include those on the perfect crystal, and any on an element, but not those behind its hull of competing phases."]}}